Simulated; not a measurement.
{"formula": "NiZr2S4", "space_group": "Cm", "property": "electronic permittivity and Born charges", "method": {"name": "HSE06 perturbation theory, with the ions held, on the structure from r²SCAN", "program": "dft", "known_error": "In our tests of HSE06 on 19 crystals without moments, the electronic permittivity was typically 2% from the measured one, and at worst 35% too low."}, "notes": ["The structure's stability wasn't tested in HSE06."], "caution": "Some of these results are doubtful; see the notes after them.", "structure": {"cell": {"a": 13.239, "b": 3.687, "c": 6.316, "beta": 118.49}, "sites": [["Ni", "2a", 0, 0, 0], ["Zr", "2a", 0.1767, 0, 0.8499], ["Zr", "2a", 0.6725, 0, 0.3342], ["S", "2a", 0.0494, 0, 0.3883], ["S", "2a", 0.3019, 0, 0.3035], ["S", "2a", 0.5443, 0, 0.8753], ["S", "2a", 0.8029, 0, 0.807]], "relaxed_in": "r²SCAN", "starting_structure": "a calculated one from the Materials Project"}, "values": {"electronic_permittivity": null, "refractive_index": null, "principal_refractive_indices": null, "birefringence": null, "reflectance_below_the_gap": null, "electronic_polarisability_Å3_per_formula_unit": null, "electronic_permittivity_tensor": null, "born_charges_e": null}, "ground_state": {"method": "r²SCAN", "program": "dft", "energy_above_hull_meV_per_atom": 0, "magnetic_order": "none"}, "notes_on_the_results": {"notes": ["The numbers that follow are only as calculated, and are too unsure to count as results. The response to a field didn't converge with the k-points of our usual mesh, and no finer one was run.", "Electronic permittivity ε∞, with the ions held: 12.46 along b, and from 9.77 to 11.69 in the plane of a and c, with a mean of 11.31. Well below the gap and above the vibrations, the mean gives a refractive index of 3.363, and the birefringence is 0.404.", "Born charges in e, as means over directions, with their range over an element's sites: Ni −1.39, Zr +4.26 to +5.49, S −2.44 to −1.45.", "Where the gap without exact exchange is narrow or closed, as it is here, HSE06's electronic permittivity can be far off.", "The remaining notes are on the crystal's structure and ground state.", "In r²SCAN, a gap as narrow as this crystal's is often half the real one, or less."]}, "run_times": {"this_property": ["HSE06 single point (7 atoms, 60 k-points): 19 s on 16 vCPUs (AMD EPYC).", "HSE06 DFPT permittivity and Born charges with their ground state (7 atoms, 60 k-points): 96 min on 16 vCPUs (AMD EPYC).", "Together these used 26 vCPU-hours."]}}